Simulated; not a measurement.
{"series": "A molecule breaks one of a surface atom's bonds (the etchant: HF; the proton's relay: none; the surface: β-Si₃N₄(0001) with 6.0 NH₂ and 6.0 NH per nm²; the site: 1; the atom's end groups at first: Cl; the kind of bond: one to the solid; the earlier steps' gas: HCl)", "what_changes": "the number of earlier steps on that atom, and where an atom has unlike bonds the one that breaks", "about": "These values are gathered from the members' own records, and the series may have further members that aren't given here. A pair of members is compared in the methods that have both. The methods disagree on it if two put it in opposite orders, each by more than any stated margin, and it's otherwise too close to tell if one is within that margin. Signs are counted likewise. A percentage is null where the mean size is within the margin. Agreement between methods doesn't show that they're right.", "quantities": [{"quantity": "the adsorption energy, in eV", "methods_and_checks": ["Plane-wave PAW DFT on slabs in VASP 6.6.1, with no zero-point terms. A learned potential proposed the structures, r²SCAN+rVV10 converged them, and any other method is a single point on those. Where 17 saddles from the same search were set against experiments, mostly for small molecules on silicon and metals, r²SCAN+rVV10's energy from the gas was off by 0.38 eV on average (70% of their mean size), and too low in 16. Against seven measured activation energies of eliminations from silanes, halodisilanes and germanes in the gas, r²SCAN+rVV10 with zero-point terms was off by 0.18 eV on average (8%), and missed our mark on the changes between like reactions (0.28 eV off, or about 100% of their mean size). On those molecules ωB97M-V (7%) and CCSD(T) (5%) met our marks. The highest step of one atom's removal didn't predict the measured activation energies of eight whole etches of Si and SiO₂, and missed our mark. Three of those, all by halogens or their atoms, had a stage for which no path to a stable product was found, and the other five were off by 0.8 eV on average (about 80%). These checks, and any counts of repeated searches, are from calculations in our DFT code, another code. The quickest 26 of 28 steps that were searched afresh in both codes had the same sort of outcome, though in one a search found only a part of the path. Their r²SCAN+rVV10 barriers and other energies differed by a mean 0.018 eV (under 2%), and by at most 0.05 eV but for two reaction energies (0.13 and 0.28 eV), whose searches probably found different products. The other 2 weren't compared. RPBE has no dispersion term, so can put a state that dispersion binds, as it does a large adsorbed molecule, far too high. The methods' agreement is therefore also counted without it. A value “on a cluster” is a hybrid's on the slab, corrected to the named method on a cluster that is cut from it, and so isn't independent of that hybrid's."], "members": [{"member": "0, (*N)₂(*NH)SiCl, bond to *N (a back bond)", "note": "Its own record lists a doubt. Its path starts with one bond already parted, for which no saddle was located.", "r²SCAN+rVV10": -0.82, "CCSD(T) on a cluster": -0.75, "HSE06-D3(BJ)": -0.76, "rev-vdW-DF2": -0.77, "RPBE": -0.48, "ωB97M-V on a cluster": -0.77}, {"member": "0, (*N)₂(*NH)SiCl, bond to *NH (a back bond)", "note": "Its own record lists a doubt. The bond may stay as a dative one, so this is an addition across it.", "r²SCAN+rVV10": -0.82, "CCSD(T) on a cluster": -0.75, "HSE06-D3(BJ)": -0.75, "rev-vdW-DF2": -0.77, "RPBE": -0.47, "ωB97M-V on a cluster": -0.77}], "agreement": {"margin": 0.03, "all methods but CCSD(T) on a cluster and RPBE and ωB97M-V on a cluster": {"on_each_member's_sign": {"agree": 2, "disagree": 0}, "on_each_pair's_order": {"agree": 0, "disagree": 0, "too_close_to_tell": 1}}, "all methods": {"on_each_member's_sign": {"agree": 2, "disagree": 0}, "on_each_pair's_order": {"agree": 0, "disagree": 0, "too_close_to_tell": 1}}, "HSE06-D3(BJ) against r²SCAN+rVV10": {"on_each_member's_sign": {"agree": 2, "disagree": 0}, "on_each_pair's_order": {"agree": 0, "disagree": 0, "too_close_to_tell": 1}, "mean_difference": 0.065, "mean_absolute_difference_as_percent_of_the_mean_size": 7.9, "mean_absolute_difference_in_changes_between_members_as_percent_of_their_mean_size": null}, "rev-vdW-DF2 against r²SCAN+rVV10": {"on_each_member's_sign": {"agree": 2, "disagree": 0}, "on_each_pair's_order": {"agree": 0, "disagree": 0, "too_close_to_tell": 1}, "mean_difference": 0.05, "mean_absolute_difference_as_percent_of_the_mean_size": 6.1, "mean_absolute_difference_in_changes_between_members_as_percent_of_their_mean_size": null}, "CCSD(T) on a cluster against r²SCAN+rVV10": {"on_each_member's_sign": {"agree": 2, "disagree": 0}, "on_each_pair's_order": {"agree": 0, "disagree": 0, "too_close_to_tell": 1}, "mean_difference": 0.07, "mean_absolute_difference_as_percent_of_the_mean_size": 8.5, "mean_absolute_difference_in_changes_between_members_as_percent_of_their_mean_size": null}, "RPBE against r²SCAN+rVV10": {"on_each_member's_sign": {"agree": 2, "disagree": 0}, "on_each_pair's_order": {"agree": 0, "disagree": 0, "too_close_to_tell": 1}, "mean_difference": 0.345, "mean_absolute_difference_as_percent_of_the_mean_size": 42.1, "mean_absolute_difference_in_changes_between_members_as_percent_of_their_mean_size": null}, "ωB97M-V on a cluster against r²SCAN+rVV10": {"on_each_member's_sign": {"agree": 2, "disagree": 0}, "on_each_pair's_order": {"agree": 0, "disagree": 0, "too_close_to_tell": 1}, "mean_difference": 0.05, "mean_absolute_difference_as_percent_of_the_mean_size": 6.1, "mean_absolute_difference_in_changes_between_members_as_percent_of_their_mean_size": null}}}, {"quantity": "the reaction energy, in eV", "methods_and_checks": ["Plane-wave PAW DFT on slabs in VASP 6.6.1, with no zero-point terms. A learned potential proposed the structures, r²SCAN+rVV10 converged them, and any other method is a single point on those. Where 17 saddles from the same search were set against experiments, mostly for small molecules on silicon and metals, r²SCAN+rVV10's energy from the gas was off by 0.38 eV on average (70% of their mean size), and too low in 16. Against seven measured activation energies of eliminations from silanes, halodisilanes and germanes in the gas, r²SCAN+rVV10 with zero-point terms was off by 0.18 eV on average (8%), and missed our mark on the changes between like reactions (0.28 eV off, or about 100% of their mean size). On those molecules ωB97M-V (7%) and CCSD(T) (5%) met our marks. The highest step of one atom's removal didn't predict the measured activation energies of eight whole etches of Si and SiO₂, and missed our mark. Three of those, all by halogens or their atoms, had a stage for which no path to a stable product was found, and the other five were off by 0.8 eV on average (about 80%). These checks, and any counts of repeated searches, are from calculations in our DFT code, another code. The quickest 26 of 28 steps that were searched afresh in both codes had the same sort of outcome, though in one a search found only a part of the path. Their r²SCAN+rVV10 barriers and other energies differed by a mean 0.018 eV (under 2%), and by at most 0.05 eV but for two reaction energies (0.13 and 0.28 eV), whose searches probably found different products. The other 2 weren't compared. RPBE has no dispersion term, so can put a state that dispersion binds, as it does a large adsorbed molecule, far too high. The methods' agreement is therefore also counted without it. A value “on a cluster” is a hybrid's on the slab, corrected to the named method on a cluster that is cut from it, and so isn't independent of that hybrid's."], "members": [{"member": "0, (*N)₂(*NH)SiCl, bond to *N (a back bond)", "note": "Its own record lists a doubt. It's to the lowest product found, which is at another bond or site than the path. The path's own is +0.10 eV in r²SCAN+rVV10. ", "r²SCAN+rVV10": -0.31, "HSE06-D3(BJ)": -0.06, "rev-vdW-DF2": -0.15, "RPBE": 0.07}, {"member": "0, (*N)₂(*NH)SiCl, bond to *NH (a back bond)", "note": "Its own record lists a doubt. The bond may stay as a dative one, so this is an addition across it. It's to the lowest product found. The path's own is +0.17 eV in r²SCAN+rVV10.", "r²SCAN+rVV10": 0.12, "HSE06-D3(BJ)": 0.3, "rev-vdW-DF2": 0.17, "RPBE": 0.72}], "agreement": {"margin": 0.03, "all methods but RPBE": {"on_each_member's_sign": {"agree": 2, "disagree": 0}, "on_each_pair's_order": {"agree": 1, "disagree": 0}}, "all methods": {"on_each_member's_sign": {"agree": 1, "disagree": 1}, "on_each_pair's_order": {"agree": 1, "disagree": 0}}, "HSE06-D3(BJ) against r²SCAN+rVV10": {"on_each_member's_sign": {"agree": 2, "disagree": 0}, "on_each_pair's_order": {"agree": 1, "disagree": 0}, "mean_difference": 0.215, "mean_absolute_difference_as_percent_of_the_mean_size": 100.0, "mean_absolute_difference_in_changes_between_members_as_percent_of_their_mean_size": 16.3}, "rev-vdW-DF2 against r²SCAN+rVV10": {"on_each_member's_sign": {"agree": 2, "disagree": 0}, "on_each_pair's_order": {"agree": 1, "disagree": 0}, "mean_difference": 0.105, "mean_absolute_difference_as_percent_of_the_mean_size": 48.8, "mean_absolute_difference_in_changes_between_members_as_percent_of_their_mean_size": 25.6}, "RPBE against r²SCAN+rVV10": {"on_each_member's_sign": {"agree": 1, "disagree": 1}, "on_each_pair's_order": {"agree": 1, "disagree": 0}, "mean_difference": 0.49, "mean_absolute_difference_as_percent_of_the_mean_size": 227.9, "mean_absolute_difference_in_changes_between_members_as_percent_of_their_mean_size": 51.2}}}]}